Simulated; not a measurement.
{"formula": "TiFeRhAl", "space_group": "F-43m", "property": "Mössbauer parameters", "of": {"nucleus": "57Fe"}, "method": {"name": "r²SCAN", "program": "dft", "known_error": "In our tests its isomer shifts missed 37 measured ones by 0.07 mm/s on average, and its splittings were typically a quarter off, but far more in FeSi, FeP and FeSe and where d orbitals are nearly degenerate."}, "notes": ["The parameters are for atoms at rest. Velocities are for the γ ray of 14.41 keV.", "The isomer shift is against α-iron, at room temperature, from the density at the nucleus by a straight line that is fitted to the measured shifts of 37 sites.", "The remaining notes are on the crystal's structure and ground state.", "In an intermetallic compound, boride, carbide or silicide of a transition metal, the gap in r²SCAN can be too wide as well as too narrow."], "structure": {"cell": {"a": 5.924}, "sites": [["Ti", "4a", 0, 0, 0], ["Fe", "4c", 0.25, 0.25, 0.25], ["Rh", "4d", 0.75, 0.75, 0.75], ["Al", "4b", 0.5, 0.5, 0.5]], "relaxed_in": "r²SCAN", "starting_structure": "a calculated one from the Open Quantum Materials Database"}, "values": {"sites": {"Fe": {"isomer_shift_mm_per_s": 0.2, "quadrupole_splitting_mm_per_s": 0}}}, "ground_state": {"method": "r²SCAN", "program": "dft", "energy_above_hull_meV_per_atom": 0, "magnetic_order": "none"}, "notes_on_the_results": {"notes": ["By Löwdin's projections, Fe's d orbitals hold 7.05 electrons. These counts move charge from anions to cations, so they compare only between sites with like neighbours, and to about 0.03 electron."]}, "run_times": {"this_property": ["r²SCAN single point with electric field gradients (4 atoms, 9×9×9 k-mesh): 4 s on 4 vCPUs (AMD EPYC).", "r²SCAN single point (4 atoms, 9×9×9 k-mesh): 4 s on 4 vCPUs (AMD EPYC).", "Together these used 32 vCPU-seconds."]}}